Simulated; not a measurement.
{"material": "amorphous Sc₀.₉La₀.₁O₁.₅ on GaN", "family": "amorphous insulators on GaN and silicon carbide", "design": {"channel": "GaN", "host": "Sc", "guest": "La", "share": 0.1, "nitrogen": 0}, "what": "one cell of amorphous Sc₀.₉La₀.₁O₁.₅", "formula": "La4Sc38O63", "method": "Quenched from the melt with the learned potential PET-MAD, which also gave the vibrations, and relaxed with its cell in r²SCAN (our DFT code). The gap with vibrations is from one snapshot, so its difference from the gap at rest is noisy. A gap is at Γ. It passes over one filled level for every 20 anions, and up to as many empty ones that are spread over fewer than ten atoms. Our DFT code is version 0.2.0, and VASP is version 6.6.1, in our patched build r10. PET-MAD gives forces in two ways, as the gradient of its energy and by a quicker direct prediction, which needn't agree with it. This cell was quenched with the gradient, and the glasses in the method's own check against measurements with the direct forces. The optical permittivity is from r²SCAN in VASP.", "check_against_measurements": {"summary": "Barriers for holes were compared with 18 photoemission values from three groups, mostly of simple oxides on GaN. A change of insulator within one group's values was 0.63 eV off, against 1.03 eV for predicting no change, but among the metal oxides alone it was hardly better than predicting no change. Barriers for electrons failed the same check (1.6 eV off, no better than no change), and oxynitrides, the interface's own dipole and the other properties are unchecked.", "properties": {"barrier for holes": {"bar": "missed, with an error in a change of 0.63 eV, where 0.5 was allowed and predicting no change gives 1.03", "least_change_taken_as_resolved": "0.65 eV"}}, "failed": {"barrier for electrons": "an error in a change of 1.63 eV, against a bar of 0.50 and 1.60 for predicting no change"}}, "known_limit": "Against 12 measured cases on GaN and SiC, ten of this method's conduction edges were within about 0.8 eV, as often high as low. MgO's was about 3 eV too low, and that of an oxide of Al and Ti 1.5 eV too high. So a change in the barrier for electrons between insulators was no better than predicting none.", "caveats": ["By our own rule, a cell is partly crystallised if its cations' strongest Bragg peak is over half a perfect crystal's. Glassy ones have 0.15 to 0.4 of it, and some lie between.", "The hybrid's gaps of these glasses can miss those of real films by about 2 eV either way. Silica's is 9.9 eV against a measured 8.9 (Afanas'ev and Stesmans, 2000), and MgO's barriers on GaN are 2.3 eV for holes and 0.1 for electrons, against a measured 1.2 and 2.8 (Supardan and colleagues, 2019)."], "quench_ps": 14.4, "partly_crystallised": false, "density_g_cm3": 3.972, "optical_permittivity_zz": 4.166, "gap_ev": {"r2scan": 4.24, "hse06": 5.42, "dielectric_dependent_pbe0": 6.084, "dielectric_dependent_pbe0_with_vibrations": 5.776}, "cations": {"La": {"anions_around": 7.0, "median_bond_angstrom": 2.46}, "Sc": {"anions_around": 5.684, "median_bond_angstrom": 2.106}}, "largest_force_left_ev_angstrom": 0.029, "structure_from_learned_potential": {"lattice_angstrom": [[11.137, 0.0, 0.0], [0.0, 11.137, 0.0], [0.0, 0.0, 11.137]], "sites_fractional": [["Sc", 0.6397, 0.9081, 0.2573], ["O", 0.9921, 0.7022, 0.3823], ["O", 0.4044, 0.134, 0.4623], ["Sc", 0.4085, 0.1724, 0.8055], ["Sc", 0.2026, 0.8277, 0.0196], ["O", 0.7328, 0.4235, 0.0491], ["O", 0.495, 0.785, 0.3217], ["Sc", 0.9959, 0.6355, 0.0732], ["O", 0.5909, 0.7622, 0.7873], ["O", 0.1268, 0.4284, 0.4035], ["O", 0.9901, 0.9635, 0.3488], ["O", 0.5439, 0.2686, 0.1676], ["O", 0.6343, 0.53, 0.2495], ["O", 0.8034, 0.9689, 0.1795], ["Sc", 0.361, 0.8944, 0.2321], ["La", 0.6209, 0.1106, 0.0198], ["Sc", 0.7174, 0.6029, 0.0817], ["O", 0.2512, 0.9107, 0.3721], ["Sc", 0.4271, 0.705, 0.5046], ["Sc", 0.4565, 0.6421, 0.844], ["O", 0.4929, 0.0321, 0.8757], ["Sc", 0.9332, 0.3, 0.7147], ["Sc", 0.1661, 0.4754, 0.9182], ["Sc", 0.694, 0.9029, 0.5229], ["O", 0.124, 0.9056, 0.5788], ["O", 0.6132, 0.0154, 0.6553], ["O", 0.6192, 0.7308, 0.5299], ["Sc", 0.6789, 0.5956, 0.6311], ["O", 0.7484, 0.2421, 0.6374], ["O", 0.5334, 0.2679, 0.9089], ["O", 0.7676, 0.1939, 0.8732], ["O", 0.2661, 0.193, 0.9161], ["Sc", 0.759, 0.7795, 0.8387], ["Sc", 0.1373, 0.7654, 0.4524], ["O", 0.5789, 0.4967, 0.7493], ["Sc", 0.8673, 0.3161, 0.9838], ["O", 0.221, 0.9627, 0.1306], ["O", 0.0201, 0.8161, 0.106], ["O", 0.8237, 0.664, 0.7189], ["Sc", 0.1728, 0.2186, 0.0717], ["La", 0.1946, 0.7768, 0.7361], ["O", 0.0244, 0.2, 0.9405], ["La", 0.4368, 0.4047, 0.0362], ["Sc", 0.6506, 0.3256, 0.7798], ["Sc", 0.989, 0.0359, 0.5279], ["Sc", 0.8795, 0.1154, 0.2714], ["O", 0.1215, 0.6578, 0.9282], ["Sc", 0.1113, 0.4776, 0.5876], ["O", 0.6469, 0.7632, 0.1405], ["O", 0.1156, 0.9398, 0.8869], ["Sc", 0.7116, 0.3472, 0.208], ["Sc", 0.1476, 0.0425, 0.2842], ["Sc", 0.2444, 0.5151, 0.2893], ["Sc", 0.9206, 0.5525, 0.8276], ["O", 0.1108, 0.6523, 0.5997], ["O", 0.2594, 0.3717, 0.6038], ["O", 0.988, 0.1271, 0.6999], ["O", 0.863, 0.3768, 0.3035], ["O", 0.8436, 0.9504, 0.6045], ["O", 0.3836, 0.862, 0.5988], ["O", 0.8819, 0.1631, 0.4409], ["O", 0.2234, 0.3884, 0.0682], ["O", 0.2899, 0.0682, 0.7092], ["O", 0.0632, 0.4401, 0.7661], ["O", 0.9529, 0.3866, 0.566], ["O", 0.5356, 0.5944, 0.0055], ["O", 0.3614, 0.3488, 0.3493], ["O", 0.341, 0.4872, 0.8582], ["Sc", 0.2383, 0.2789, 0.4515], ["O", 0.7964, 0.2066, 0.1259], ["O", 0.2762, 0.6529, 0.4068], ["Sc", 0.4387, 0.1741, 0.2827], ["Sc", 0.4857, 0.6744, 0.1672], ["O", 0.4999, 0.2721, 0.6707], ["O", 0.7618, 0.8203, 0.3679], ["Sc", 0.5761, 0.1603, 0.5317], ["O", 0.4986, 0.526, 0.5068], ["O", 0.7613, 0.5291, 0.4833], ["O", 0.0315, 0.1337, 0.1754], ["O", 0.8211, 0.4096, 0.8107], ["O", 0.9807, 0.4682, 0.9881], ["O", 0.8383, 0.6685, 0.9573], ["O", 0.7928, 0.9498, 0.8727], ["Sc", 0.7029, 0.6514, 0.3689], ["Sc", 0.4141, 0.4534, 0.6598], ["O", 0.6283, 0.2954, 0.3997], ["O", 0.3567, 0.7985, 0.8656], ["Sc", 0.4769, 0.9028, 0.7563], ["O", 0.8566, 0.631, 0.2084], ["Sc", 0.1404, 0.1016, 0.8115], ["O", 0.6362, 0.0272, 0.4085], ["Sc", 0.512, 0.4374, 0.3575], ["Sc", 0.8078, 0.3295, 0.471], ["Sc", 0.7825, 0.0677, 0.7292], ["La", 0.9462, 0.001, 0.0116], ["O", 0.498, 0.0153, 0.1929], ["O", 0.1499, 0.122, 0.461], ["O", 0.3344, 0.7556, 0.1221], ["O", 0.3736, 0.6335, 0.6724], ["Sc", 0.9698, 0.5251, 0.3259], ["O", 0.0946, 0.5632, 0.2036], ["O", 0.2698, 0.1724, 0.2275], ["Sc", 0.2841, 0.0042, 0.5353], ["Sc", 0.9129, 0.8197, 0.2661], ["O", 0.4073, 0.5223, 0.2159]]}, "structure_after_r2scan": {"lattice_angstrom": [[11.011, 0.131, 0.077], [0.131, 10.886, 0.084], [0.077, 0.084, 11.414]], "sites_fractional": [["Sc", 0.6455, 0.9039, 0.2695], ["O", 0.9962, 0.6738, 0.3786], ["O", 0.3993, 0.1487, 0.477], ["Sc", 0.4022, 0.1859, 0.8055], ["Sc", 0.2093, 0.8278, 0.0012], ["O", 0.7413, 0.4284, 0.0438], ["O", 0.5237, 0.7559, 0.3374], ["Sc", 0.0072, 0.6263, 0.0642], ["O", 0.5857, 0.774, 0.8011], ["O", 0.1273, 0.4258, 0.4018], ["O", 0.0133, 0.9259, 0.3727], ["O", 0.5473, 0.2708, 0.1697], ["O", 0.6421, 0.5269, 0.2501], ["O", 0.8154, 0.9666, 0.2019], ["Sc", 0.3436, 0.95, 0.197], ["La", 0.6196, 0.1053, 0.0153], ["Sc", 0.721, 0.612, 0.0844], ["O", 0.2689, 0.9235, 0.3619], ["Sc", 0.4278, 0.71, 0.5033], ["Sc", 0.4587, 0.6421, 0.844], ["O", 0.4802, 0.0389, 0.8854], ["Sc", 0.9184, 0.3099, 0.7089], ["Sc", 0.1738, 0.4154, 0.9015], ["Sc", 0.6884, 0.8977, 0.5345], ["O", 0.1324, 0.907, 0.5817], ["O", 0.6115, 0.0194, 0.6657], ["O", 0.6252, 0.7226, 0.5511], ["Sc", 0.7116, 0.5876, 0.6492], ["O", 0.738, 0.2415, 0.6314], ["O", 0.535, 0.273, 0.9093], ["O", 0.7866, 0.2245, 0.8552], ["O", 0.2417, 0.2278, 0.88], ["Sc", 0.7542, 0.792, 0.8475], ["Sc", 0.1234, 0.7698, 0.4527], ["O", 0.5712, 0.5104, 0.7449], ["Sc", 0.8769, 0.3077, 0.9861], ["O", 0.221, 0.9967, 0.0681], ["O", 0.037, 0.8082, 0.111], ["O", 0.8362, 0.6926, 0.7261], ["Sc", 0.1801, 0.1856, 0.0768], ["La", 0.1843, 0.7643, 0.7341], ["O", 0.0279, 0.179, 0.9562], ["La", 0.435, 0.4117, 0.0438], ["Sc", 0.6464, 0.3388, 0.7782], ["Sc", 0.9844, 0.0297, 0.5394], ["Sc", 0.8747, 0.1328, 0.2687], ["O", 0.104, 0.6563, 0.9077], ["Sc", 0.0993, 0.4759, 0.5778], ["O", 0.6475, 0.7774, 0.1357], ["O", 0.1013, 0.9297, 0.8733], ["Sc", 0.7102, 0.352, 0.1969], ["Sc", 0.1405, 0.0498, 0.3192], ["Sc", 0.2447, 0.5242, 0.2985], ["Sc", 0.9362, 0.5678, 0.8247], ["O", 0.0901, 0.6524, 0.5993], ["O", 0.2587, 0.3798, 0.6014], ["O", 0.981, 0.1277, 0.7021], ["O", 0.8613, 0.3479, 0.2974], ["O", 0.8396, 0.9475, 0.6156], ["O", 0.4039, 0.8699, 0.5934], ["O", 0.8762, 0.1445, 0.4394], ["O", 0.23, 0.3603, 0.0645], ["O", 0.2992, 0.0574, 0.7164], ["O", 0.0554, 0.4276, 0.7541], ["O", 0.9502, 0.3721, 0.5526], ["O", 0.5318, 0.6037, 0.0092], ["O", 0.3584, 0.3459, 0.3369], ["O", 0.3396, 0.4831, 0.8596], ["Sc", 0.2493, 0.2806, 0.4589], ["O", 0.7971, 0.1994, 0.1134], ["O", 0.2703, 0.6622, 0.4135], ["Sc", 0.4631, 0.1718, 0.3], ["Sc", 0.4831, 0.6917, 0.1693], ["O", 0.497, 0.2806, 0.6764], ["O", 0.7657, 0.809, 0.3794], ["Sc", 0.5733, 0.1637, 0.5451], ["O", 0.4858, 0.5255, 0.4958], ["O", 0.754, 0.513, 0.4904], ["O", 0.0368, 0.1299, 0.1919], ["O", 0.8062, 0.4518, 0.7645], ["O", 0.9875, 0.4552, 0.9737], ["O", 0.8408, 0.6737, 0.9585], ["O", 0.7801, 0.969, 0.8886], ["Sc", 0.6816, 0.6489, 0.3895], ["Sc", 0.4111, 0.4637, 0.6535], ["O", 0.6157, 0.2847, 0.398], ["O", 0.3454, 0.7979, 0.8676], ["Sc", 0.4631, 0.9132, 0.7618], ["O", 0.8681, 0.6247, 0.1964], ["Sc", 0.1321, 0.0961, 0.8068], ["O", 0.6177, 0.0208, 0.4183], ["Sc", 0.5084, 0.4391, 0.3508], ["Sc", 0.8002, 0.3222, 0.4688], ["Sc", 0.7826, 0.0722, 0.7332], ["La", 0.9496, 0.9888, 0.0241], ["O", 0.5128, 0.0186, 0.1924], ["O", 0.1452, 0.129, 0.4734], ["O", 0.3347, 0.7851, 0.125], ["O", 0.3672, 0.6417, 0.6726], ["Sc", 0.9729, 0.507, 0.3103], ["O", 0.1029, 0.5451, 0.193], ["O", 0.2897, 0.1369, 0.2344], ["Sc", 0.292, 0.003, 0.5401], ["Sc", 0.9183, 0.8034, 0.2723], ["O", 0.4056, 0.5352, 0.2173]]}, "run_times": ["r²SCAN and HSE06 on the channel's crystal in our DFT code (4 atoms): 11 s on 16 vCPUs (Intel Xeon).", "melt and quench of the insulator on the channel with PET-MAD, 10 runs (287 atoms): 1,074 to 1,671 s each on 16 vCPUs (AMD EPYC, Intel Xeon).", "r²SCAN relaxation of the stack in our DFT code, 10 runs (377 atoms): 368 to 923 s each on 16 vCPUs (Intel Xeon).", "melt, quench and vibrations of the glass with PET-MAD, on its energy's gradient, 6 runs (105 atoms): 2,249 to 2,379 s each on 4 vCPUs (Intel Xeon).", "r²SCAN relaxation of the glass in our DFT code, 6 runs (105 atoms): 105 to 417 s each on 16 vCPUs (AMD EPYC, Intel Xeon).", "levels of the glass in our DFT code, once with HSE06 and twice with dielectric-dependent PBE0, 6 runs (105 atoms): 243 to 606 s each on 16 vCPUs (AMD EPYC, Intel Xeon)."]}